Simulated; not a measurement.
{"material": "amorphous Hf₀.₉Ti₀.₁O₂ on SiGe", "family": "amorphous insulators on silicon, germanium and other cubic channels", "design": {"channel": "SiGe", "host": "Hf", "guest": "Ti", "share": 0.1, "nitrogen": 0}, "what": "one periodic stack of amorphous Hf₀.₉Ti₀.₁O₂ and SiGe(001), with two interfaces", "formula": "Hf35Ti4Ge44O94Si44", "method": "A stack is periodic, with two abrupt interfaces on SiGe(001), and has no native oxide, interlayer, hydrogen or fixed charge. The insulator has just enough extra anions to take the electrons of the faces' cut bonds. The channel is an unstrained, ordered cell of eight atoms, and not a random alloy. The insulator was melted and quenched between the faces by the learned potential PET-MAD, with every mass set to 25 u, under restraints that keep the channel whole, its back bonds free of anions, the anions apart and the film unpolarised. Then r²SCAN relaxed it for up to about eight steps at one k-point, with the channel's inner planes held, and lined up the two sides by the potentials at their atoms. The insulator's edges are medians over 6 cells of the glass alone, which PET-MAD quenched and r²SCAN relaxed. They are from PBE0 with 1/ε∞ of exact exchange, in one snapshot of PET-MAD's zero-point and 300 K vibrations. The channel's edges are HSE06's at r²SCAN's lattice, with the valence edge raised as spin–orbit coupling raises r²SCAN's. The code is our DFT code, but for the channel's lattice and spin–orbit shift and the glass's ε∞, which are VASP's.", "check_against_measurements": {"summary": "This method failed its check, against internal photoemission from one group on 12 channels and photoemission from seven groups on silicon. Between channels, a change in the insulator's conduction edge over the channel's valence edge was 0.68 eV off (root mean square), where 0.5 was allowed and predicting no change gives 0.70. A change of insulator was 0.69 eV off for electrons, against 0.64, and 0.87 for holes, against 0.92. Without silica, both were about twice as far off as predicting no change. Against internal photoemission, the conduction edges of insulators other than silica lay 0.5 eV too low on silicon, on average, and 0.5 eV too high on germanium. Barriers for holes were 0.7 eV too high on average, and Al₂O₃'s and HfO₂'s on silicon 0.9 to 2.3 eV too high. Nine of the alloy channels weren't compared, SiGe among them. The channel's gap, which the barrier for electrons subtracts, is unchecked, as are the density, the permittivity and the bonds.", "properties": {}}, "caveats": ["The potential feels no long-range field, and it sets where the ions near the interface end up, and so the interface's dipole. Melting eight pairs again in r²SCAN moved their mean barriers by up to 0.7 eV, and the standard errors leave that out.", "A stack has a gap if r²SCAN gives it over 0.3 eV at its one k-point. The others are averaged in, and the mean is unsound if they are the majority.", "By our own rule, a cell is partly crystallised if its cations' strongest Bragg peak is over half a perfect crystal's. Glassy ones have 0.15 to 0.4 of it, and some lie between.", "The hybrid's gaps of these glasses can miss those of real films by about 2 eV either way. Silica's is 9.9 eV against a measured 8.9 (Afanas'ev and Stesmans, 2000)."], "this_stack": {"electron_barrier_ev": 2.007, "hole_barrier_ev": 2.937, "r2scan_gap_at_one_k_point_ev": 0.604}, "mean_of_all_stacks": {"electron_barrier_ev": 1.867, "hole_barrier_ev": 3.077, "percent_with_a_gap": 100.0}, "partly_crystallised": false, "strongest_bragg_peak_of_the_cations": 0.262, "mean_atom_of_the_channel_faces": {"bonds_to_insulator_anions": 2.0, "bonds_to_insulator_cations": 0.0, "bonds_along_the_face": 0.0, "share_with_under_four_bonds": 0.062}, "largest_force_left_ev_angstrom": 0.114, "quench_ps": 13.8, "structure_from_learned_potential": {"lattice_angstrom": [[11.106, 0.0, 0.0], [0.0, 11.106, 0.0], [0.0, 0.0, 30.071]], "sites_fractional": [["Si", 0.0225, 0.0011, 0.4468], ["Ge", 0.2641, 0.2793, 0.4718], ["Si", 0.9696, 0.4939, 0.4869], ["Ge", 0.177, 0.69, 0.4584], ["Si", 0.4999, 0.9851, 0.4705], ["Ge", 0.778, 0.2743, 0.4686], ["Si", 0.5408, 0.53, 0.4705], ["Ge", 0.7465, 0.7439, 0.455], ["Si", 0.1169, 0.3867, 0.4201], ["Ge", 0.385, 0.1274, 0.4234], ["Si", 0.1286, 0.8569, 0.4079], ["Ge", 0.3785, 0.6245, 0.4243], ["Si", 0.6229, 0.3754, 0.4213], ["Ge", 0.8825, 0.1353, 0.4144], ["Si", 0.619, 0.883, 0.4151], ["Ge", 0.8951, 0.6124, 0.4175], ["Si", 0.0107, 0.2571, 0.3697], ["Ge", 0.2542, 0.0051, 0.3713], ["Si", 0.9981, 0.7427, 0.3664], ["Ge", 0.2504, 0.5012, 0.3727], ["Si", 0.5045, 0.2497, 0.3729], ["Ge", 0.748, 0.007, 0.3704], ["Si", 0.4988, 0.749, 0.3717], ["Ge", 0.7486, 0.4982, 0.3721], ["Si", 0.1223, 0.125, 0.3232], ["Ge", 0.3778, 0.375, 0.3232], ["Si", 0.1223, 0.625, 0.3232], ["Ge", 0.3778, 0.875, 0.3232], ["Si", 0.6223, 0.125, 0.3232], ["Ge", 0.8778, 0.375, 0.3232], ["Si", 0.6223, 0.625, 0.3232], ["Ge", 0.8778, 0.875, 0.3232], ["Si", 0.0027, 0.0, 0.277], ["Ge", 0.2472, 0.25, 0.277], ["Si", 0.0027, 0.5, 0.277], ["Ge", 0.2472, 0.75, 0.277], ["Si", 0.5027, 0.0, 0.277], ["Ge", 0.7472, 0.25, 0.277], ["Si", 0.5027, 0.5, 0.277], ["Ge", 0.7472, 0.75, 0.277], ["Si", 0.1223, 0.375, 0.2308], ["Ge", 0.3778, 0.125, 0.2308], ["Si", 0.1223, 0.875, 0.2308], ["Ge", 0.3778, 0.625, 0.2308], ["Si", 0.6223, 0.375, 0.2308], ["Ge", 0.8778, 0.125, 0.2308], ["Si", 0.6223, 0.875, 0.2308], ["Ge", 0.8778, 0.625, 0.2308], ["Si", 0.0027, 0.25, 0.1847], ["Ge", 0.2472, 0.0, 0.1847], ["Si", 0.0027, 0.75, 0.1847], ["Ge", 0.2472, 0.5, 0.1847], ["Si", 0.5027, 0.25, 0.1847], ["Ge", 0.7472, 0.0, 0.1847], ["Si", 0.5027, 0.75, 0.1847], ["Ge", 0.7472, 0.5, 0.1847], ["Si", 0.1223, 0.125, 0.1385], ["Ge", 0.3778, 0.375, 0.1385], ["Si", 0.1223, 0.625, 0.1385], ["Ge", 0.3778, 0.875, 0.1385], ["Si", 0.6223, 0.125, 0.1385], ["Ge", 0.8778, 0.375, 0.1385], ["Si", 0.6223, 0.625, 0.1385], ["Ge", 0.8778, 0.875, 0.1385], ["Si", 0.0091, 0.9953, 0.0903], ["Ge", 0.2465, 0.2471, 0.0916], ["Si", 0.0061, 0.5007, 0.0936], ["Ge", 0.242, 0.7495, 0.0915], ["Si", 0.503, 0.0049, 0.0926], ["Ge", 0.7541, 0.2405, 0.091], ["Si", 0.5072, 0.4995, 0.0939], ["Ge", 0.7498, 0.7475, 0.0915], ["Si", 0.1276, 0.383, 0.0476], ["Ge", 0.3758, 0.1218, 0.0448], ["Si", 0.1199, 0.8677, 0.0403], ["Ge", 0.3815, 0.6254, 0.0508], ["Si", 0.6256, 0.3712, 0.0491], ["Ge", 0.8942, 0.1226, 0.0425], ["Si", 0.6303, 0.8859, 0.0483], ["Ge", 0.8875, 0.6228, 0.0464], ["Si", 0.0059, 0.2697, 0.0007], ["Ge", 0.2794, 0.9663, 0.9966], ["Si", 0.9798, 0.7539, 0.994], ["Ge", 0.2718, 0.4936, 0.0006], ["Si", 0.4793, 0.2758, 0.0061], ["Ge", 0.7756, 0.9808, 0.9952], ["Si", 0.4937, 0.7666, 0.0111], ["Ge", 0.7812, 0.4674, 0.0039], ["O", 0.7525, 0.1579, 0.8249], ["Hf", 0.1129, 0.0581, 0.5336], ["O", 0.5022, 0.3439, 0.8395], ["O", 0.9422, 0.5796, 0.6596], ["O", 0.7355, 0.5202, 0.6053], ["O", 0.5479, 0.2219, 0.9637], ["O", 0.3499, 0.9561, 0.8473], ["Hf", 0.8086, 0.7323, 0.7234], ["Hf", 0.4585, 0.0498, 0.7239], ["O", 0.3561, 0.4641, 0.781], ["Hf", 0.322, 0.8014, 0.8119], ["Hf", 0.875, 0.8542, 0.9055], ["O", 0.9056, 0.8943, 0.7694], ["O", 0.0491, 0.1872, 0.575], ["O", 0.9512, 0.5999, 0.5265], ["Hf", 0.035, 0.438, 0.6825], ["Hf", 0.4885, 0.2794, 0.9033], ["Ti", 0.4921, 0.0283, 0.8281], ["O", 0.5128, 0.4692, 0.9082], ["O", 0.2561, 0.9846, 0.9403], ["Hf", 0.1815, 0.4541, 0.8005], ["O", 0.8356, 0.9734, 0.8569], ["Hf", 0.7309, 0.261, 0.7159], ["O", 0.7715, 0.2066, 0.5214], ["O", 0.5925, 0.2955, 0.7626], ["O", 0.9124, 0.7416, 0.5943], ["Hf", 0.5011, 0.755, 0.7228], ["O", 0.779, 0.1416, 0.6195], ["O", 0.7056, 0.2873, 0.8923], ["O", 0.3252, 0.0892, 0.6815], ["Ti", 0.3096, 0.838, 0.5363], ["O", 0.3964, 0.8909, 0.7575], ["O", 0.2459, 0.5003, 0.5866], ["O", 0.1463, 0.9127, 0.8121], ["O", 0.9907, 0.6759, 0.7402], ["O", 0.5429, 0.9139, 0.6898], ["Hf", 0.1335, 0.6079, 0.8963], ["O", 0.629, 0.5284, 0.8165], ["Hf", 0.3005, 0.6322, 0.6256], ["O", 0.6715, 0.807, 0.7606], ["O", 0.005, 0.776, 0.8678], ["O", 0.8409, 0.878, 0.6749], ["Hf", 0.1589, 0.9235, 0.8904], ["Hf", 0.9783, 0.0169, 0.7229], ["O", 0.0474, 0.4281, 0.9011], ["O", 0.636, 0.6385, 0.4725], ["Hf", 0.6176, 0.6137, 0.9211], ["O", 0.8024, 0.7979, 0.5062], ["O", 0.0805, 0.8741, 0.7023], ["O", 0.0013, 0.3996, 0.6068], ["Hf", 0.9016, 0.5555, 0.5963], ["O", 0.5695, 0.0617, 0.5073], ["O", 0.0246, 0.9305, 0.5759], ["O", 0.1673, 0.2892, 0.8249], ["O", 0.2276, 0.5543, 0.9496], ["O", 0.3963, 0.8557, 0.9896], ["O", 0.3145, 0.3894, 0.5146], ["O", 0.8929, 0.355, 0.9806], ["Ti", 0.2756, 0.2326, 0.6602], ["Hf", 0.868, 0.3883, 0.9056], ["O", 0.3065, 0.2802, 0.6031], ["O", 0.1854, 0.5422, 0.6814], ["Hf", 0.4308, 0.4062, 0.5681], ["O", 0.1399, 0.0963, 0.8684], ["O", 0.8098, 0.0884, 0.7346], ["O", 0.6182, 0.9858, 0.5989], ["O", 0.4663, 0.5308, 0.6212], ["Hf", 0.647, 0.1363, 0.5616], ["O", 0.785, 0.5577, 0.7297], ["O", 0.9949, 0.0525, 0.6566], ["O", 0.6122, 0.9026, 0.8352], ["Hf", 0.0231, 0.7647, 0.8008], ["O", 0.4162, 0.8789, 0.4916], ["O", 0.0517, 0.5748, 0.8248], ["O", 0.2359, 0.7531, 0.8746], ["O", 0.0642, 0.4103, 0.5132], ["Hf", 0.2028, 0.1017, 0.8046], ["O", 0.606, 0.1331, 0.6898], ["Hf", 0.9443, 0.2087, 0.6287], ["O", 0.3832, 0.3782, 0.9905], ["Hf", 0.9632, 0.7921, 0.532], ["Hf", 0.6236, 0.5449, 0.6559], ["O", 0.3127, 0.271, 0.9067], ["Hf", 0.6861, 0.9932, 0.6566], ["Hf", 0.4505, 0.5205, 0.8413], ["O", 0.8346, 0.6874, 0.8024], ["O", 0.8455, 0.4161, 0.4838], ["Ti", 0.7856, 0.1282, 0.8854], ["O", 0.8562, 0.8353, 0.9802], ["O", 0.2153, 0.2062, 0.5223], ["O", 0.5138, 0.6783, 0.8722], ["O", 0.9805, 0.954, 0.4966], ["O", 0.3614, 0.7455, 0.5808], ["O", 0.2661, 0.5203, 0.8573], ["O", 0.8841, 0.3109, 0.6818], ["Hf", 0.7487, 0.99, 0.7934], ["O", 0.5084, 0.5715, 0.714], ["O", 0.5352, 0.1206, 0.873], ["Hf", 0.651, 0.7189, 0.8235], ["O", 0.8093, 0.348, 0.7697], ["O", 0.1439, 0.7424, 0.6364], ["O", 0.0168, 0.9411, 0.9281], ["O", 0.1307, 0.0858, 0.4649], ["O", 0.7404, 0.7218, 0.8886], ["O", 0.0936, 0.2252, 0.9618], ["Hf", 0.1574, 0.3473, 0.5632], ["Hf", 0.684, 0.3395, 0.8209], ["O", 0.6233, 0.3836, 0.6844], ["O", 0.3565, 0.3288, 0.6973], ["O", 0.1152, 0.2733, 0.6657], ["O", 0.9222, 0.2129, 0.896], ["O", 0.1617, 0.7735, 0.5148], ["O", 0.6598, 0.7118, 0.6797], ["O", 0.2593, 0.9782, 0.5566], ["O", 0.5868, 0.0531, 0.7748], ["O", 0.3716, 0.1204, 0.7837], ["O", 0.0891, 0.1164, 0.756], ["O", 0.7633, 0.0137, 0.9366], ["O", 0.4662, 0.6944, 0.7931], ["O", 0.2002, 0.7076, 0.7749], ["O", 0.5733, 0.6893, 0.9762], ["Hf", 0.4756, 0.4068, 0.7334], ["O", 0.5248, 0.4894, 0.5212], ["Hf", 0.004, 0.8611, 0.6359], ["O", 0.5433, 0.2711, 0.5756], ["Hf", 0.8918, 0.5123, 0.7811], ["Hf", 0.1636, 0.7115, 0.7069], ["O", 0.7593, 0.5052, 0.945], ["O", 0.836, 0.4443, 0.845], ["Hf", 0.1414, 0.26, 0.8977], ["O", 0.3422, 0.7261, 0.6881], ["O", 0.047, 0.4375, 0.7515], ["O", 0.0176, 0.6889, 0.9481]]}, "structure_after_r2scan": {"lattice_angstrom": [[11.106, 0.0, 0.0], [0.0, 11.106, 0.0], [0.0, 0.0, 30.071]], "sites_fractional": [["Si", 0.0225, 0.0002, 0.446], ["Ge", 0.2585, 0.2799, 0.4698], ["Si", 0.9442, 0.5041, 0.4875], ["Ge", 0.1713, 0.6865, 0.4583], ["Si", 0.4924, 0.9851, 0.4691], ["Ge", 0.7672, 0.2724, 0.4683], ["Si", 0.5362, 0.5319, 0.4683], ["Ge", 0.7424, 0.7453, 0.4533], ["Si", 0.1334, 0.3746, 0.4129], ["Ge", 0.378, 0.1264, 0.4212], ["Si", 0.126, 0.8539, 0.4084], ["Ge", 0.377, 0.633, 0.4258], ["Si", 0.6168, 0.3742, 0.4212], ["Ge", 0.88, 0.1351, 0.4159], ["Si", 0.6169, 0.8852, 0.4138], ["Ge", 0.8935, 0.6084, 0.4169], ["Si", 0.0053, 0.2535, 0.3691], ["Ge", 0.2486, 0.0015, 0.3706], ["Si", 0.9973, 0.7411, 0.3663], ["Ge", 0.2557, 0.5094, 0.3716], ["Si", 0.5018, 0.2492, 0.3721], ["Ge", 0.7485, 0.0075, 0.3699], ["Si", 0.498, 0.749, 0.3714], ["Ge", 0.7452, 0.4948, 0.3719], ["Si", 0.1223, 0.125, 0.3232], ["Ge", 0.3778, 0.375, 0.3232], ["Si", 0.1223, 0.625, 0.3232], ["Ge", 0.3778, 0.875, 0.3232], ["Si", 0.6223, 0.125, 0.3232], ["Ge", 0.8778, 0.375, 0.3232], ["Si", 0.6223, 0.625, 0.3232], ["Ge", 0.8778, 0.875, 0.3232], ["Si", 0.0027, 0.0, 0.277], ["Ge", 0.2472, 0.25, 0.277], ["Si", 0.0027, 0.5, 0.277], ["Ge", 0.2472, 0.75, 0.277], ["Si", 0.5027, 0.0, 0.277], ["Ge", 0.7472, 0.25, 0.277], ["Si", 0.5027, 0.5, 0.277], ["Ge", 0.7472, 0.75, 0.277], ["Si", 0.1223, 0.375, 0.2308], ["Ge", 0.3778, 0.125, 0.2308], ["Si", 0.1223, 0.875, 0.2308], ["Ge", 0.3778, 0.625, 0.2308], ["Si", 0.6223, 0.375, 0.2308], ["Ge", 0.8778, 0.125, 0.2308], ["Si", 0.6223, 0.875, 0.2308], ["Ge", 0.8778, 0.625, 0.2308], ["Si", 0.0027, 0.25, 0.1847], ["Ge", 0.2472, 0.0, 0.1847], ["Si", 0.0027, 0.75, 0.1847], ["Ge", 0.2472, 0.5, 0.1847], ["Si", 0.5027, 0.25, 0.1847], ["Ge", 0.7472, 0.0, 0.1847], ["Si", 0.5027, 0.75, 0.1847], ["Ge", 0.7472, 0.5, 0.1847], ["Si", 0.1223, 0.125, 0.1385], ["Ge", 0.3778, 0.375, 0.1385], ["Si", 0.1223, 0.625, 0.1385], ["Ge", 0.3778, 0.875, 0.1385], ["Si", 0.6223, 0.125, 0.1385], ["Ge", 0.8778, 0.375, 0.1385], ["Si", 0.6223, 0.625, 0.1385], ["Ge", 0.8778, 0.875, 0.1385], ["Si", 0.0054, 0.9974, 0.09], ["Ge", 0.245, 0.2476, 0.0914], ["Si", 0.0036, 0.5023, 0.093], ["Ge", 0.24, 0.7499, 0.0913], ["Si", 0.5002, 0.0065, 0.0923], ["Ge", 0.7515, 0.2428, 0.0908], ["Si", 0.5047, 0.5009, 0.0936], ["Ge", 0.748, 0.7492, 0.0914], ["Si", 0.1225, 0.3811, 0.0468], ["Ge", 0.3715, 0.1214, 0.0434], ["Si", 0.1143, 0.8681, 0.0399], ["Ge", 0.3775, 0.6245, 0.0494], ["Si", 0.6204, 0.3711, 0.048], ["Ge", 0.8875, 0.123, 0.0412], ["Si", 0.6242, 0.8843, 0.0478], ["Ge", 0.8824, 0.6236, 0.0448], ["Si", 0.9964, 0.2719, 0.9995], ["Ge", 0.2705, 0.9656, 0.9956], ["Si", 0.9729, 0.7577, 0.9928], ["Ge", 0.2674, 0.4888, 0.0], ["Si", 0.4752, 0.2747, 0.0046], ["Ge", 0.7663, 0.981, 0.995], ["Si", 0.4855, 0.7696, 0.0098], ["Ge", 0.7734, 0.4695, 0.0027], ["O", 0.7349, 0.1637, 0.823], ["Hf", 0.1019, 0.0656, 0.5327], ["O", 0.4864, 0.3467, 0.8381], ["O", 0.9247, 0.5886, 0.6586], ["O", 0.7163, 0.5273, 0.6043], ["O", 0.5396, 0.2212, 0.961], ["O", 0.33, 0.9604, 0.8447], ["Hf", 0.7908, 0.7367, 0.7222], ["Hf", 0.4383, 0.0556, 0.7215], ["O", 0.3383, 0.4653, 0.779], ["Hf", 0.3026, 0.8059, 0.8093], ["Hf", 0.8547, 0.8623, 0.9043], ["O", 0.8856, 0.8994, 0.7681], ["O", 0.0318, 0.1977, 0.5725], ["O", 0.9337, 0.6071, 0.5274], ["Hf", 0.0166, 0.4446, 0.6807], ["Hf", 0.4727, 0.2842, 0.9027], ["Ti", 0.473, 0.0318, 0.8265], ["O", 0.4994, 0.4723, 0.9062], ["O", 0.2396, 0.9812, 0.9392], ["Hf", 0.164, 0.4593, 0.7989], ["O", 0.8116, 0.98, 0.8554], ["Hf", 0.713, 0.2677, 0.7135], ["O", 0.7602, 0.2036, 0.521], ["O", 0.575, 0.3002, 0.7604], ["O", 0.8963, 0.7531, 0.5928], ["Hf", 0.4825, 0.7601, 0.7214], ["O", 0.762, 0.1461, 0.6181], ["O", 0.6894, 0.2919, 0.8903], ["O", 0.3088, 0.0988, 0.6774], ["Ti", 0.2979, 0.8481, 0.535], ["O", 0.3758, 0.8947, 0.7545], ["O", 0.2319, 0.5127, 0.58], ["O", 0.1295, 0.9167, 0.8081], ["O", 0.9732, 0.6831, 0.7381], ["O", 0.5234, 0.9191, 0.688], ["Hf", 0.1252, 0.605, 0.8975], ["O", 0.6105, 0.5321, 0.8129], ["Hf", 0.2834, 0.6386, 0.6227], ["O", 0.651, 0.8098, 0.7588], ["O", 0.9817, 0.7915, 0.8648], ["O", 0.8247, 0.8842, 0.6741], ["Hf", 0.1392, 0.9261, 0.8894], ["Hf", 0.9585, 0.0198, 0.7214], ["O", 0.0323, 0.4325, 0.8989], ["O", 0.6367, 0.6362, 0.4701], ["Hf", 0.6051, 0.6167, 0.9194], ["O", 0.7981, 0.8037, 0.5033], ["O", 0.0641, 0.8797, 0.7004], ["O", 0.9843, 0.413, 0.6018], ["Hf", 0.8811, 0.5674, 0.596], ["O", 0.557, 0.064, 0.5064], ["O", 0.0155, 0.9394, 0.5752], ["O", 0.1475, 0.2937, 0.8227], ["O", 0.2223, 0.5496, 0.9484], ["O", 0.3871, 0.8556, 0.9871], ["O", 0.3092, 0.3908, 0.5099], ["O", 0.8838, 0.3577, 0.979], ["Ti", 0.2581, 0.2418, 0.6561], ["Hf", 0.8528, 0.391, 0.9038], ["O", 0.2842, 0.2918, 0.5987], ["O", 0.1669, 0.5479, 0.6767], ["Hf", 0.4176, 0.413, 0.5651], ["O", 0.1238, 0.0982, 0.8667], ["O", 0.7898, 0.0936, 0.7323], ["O", 0.6013, 0.9894, 0.598], ["O", 0.4487, 0.5378, 0.6188], ["Hf", 0.6321, 0.14, 0.5612], ["O", 0.7695, 0.5613, 0.7273], ["O", 0.9765, 0.0605, 0.6553], ["O", 0.591, 0.9066, 0.8332], ["Hf", 0.0065, 0.7686, 0.7994], ["O", 0.4058, 0.8801, 0.4889], ["O", 0.0338, 0.5798, 0.8226], ["O", 0.2141, 0.7548, 0.8716], ["O", 0.0591, 0.4279, 0.5036], ["Hf", 0.1821, 0.1057, 0.8024], ["O", 0.5862, 0.1385, 0.6879], ["Hf", 0.9278, 0.2146, 0.6263], ["O", 0.3784, 0.3747, 0.9865], ["Hf", 0.9567, 0.8012, 0.5313], ["Hf", 0.6042, 0.5513, 0.6546], ["O", 0.2967, 0.274, 0.9034], ["Hf", 0.6671, 0.9971, 0.6559], ["Hf", 0.4345, 0.5226, 0.8399], ["O", 0.8153, 0.6905, 0.7996], ["O", 0.8294, 0.4154, 0.4861], ["Ti", 0.7676, 0.133, 0.8842], ["O", 0.8472, 0.8353, 0.9786], ["O", 0.1864, 0.2213, 0.518], ["O", 0.4995, 0.6791, 0.8705], ["O", 0.9713, 0.9629, 0.4958], ["O", 0.3474, 0.756, 0.5798], ["O", 0.2512, 0.5215, 0.8554], ["O", 0.8653, 0.3196, 0.6782], ["Hf", 0.7291, 0.9972, 0.7916], ["O", 0.4915, 0.5764, 0.7127], ["O", 0.5161, 0.1256, 0.8711], ["Hf", 0.6332, 0.7227, 0.822], ["O", 0.7919, 0.3528, 0.7674], ["O", 0.1268, 0.7489, 0.6338], ["O", 0.9973, 0.9494, 0.9264], ["O", 0.1378, 0.0756, 0.464], ["O", 0.7248, 0.7257, 0.8862], ["O", 0.0798, 0.229, 0.9591], ["Hf", 0.1368, 0.3629, 0.5589], ["Hf", 0.6668, 0.3435, 0.819], ["O", 0.6041, 0.3882, 0.6821], ["O", 0.3392, 0.3389, 0.6929], ["O", 0.0971, 0.2824, 0.6623], ["O", 0.9057, 0.2163, 0.8936], ["O", 0.1502, 0.7823, 0.515], ["O", 0.6424, 0.7179, 0.6777], ["O", 0.2524, 0.9914, 0.554], ["O", 0.5664, 0.0575, 0.773], ["O", 0.3492, 0.1237, 0.7803], ["O", 0.0683, 0.1213, 0.754], ["O", 0.7483, 0.0168, 0.9363], ["O", 0.4467, 0.6986, 0.7916], ["O", 0.183, 0.7095, 0.7723], ["O", 0.5641, 0.6951, 0.9737], ["Hf", 0.4577, 0.4114, 0.7312], ["O", 0.5165, 0.4949, 0.5193], ["Hf", 0.9881, 0.8692, 0.6346], ["O", 0.5263, 0.2753, 0.5729], ["Hf", 0.874, 0.5168, 0.7799], ["Hf", 0.1458, 0.7159, 0.7044], ["O", 0.7471, 0.5084, 0.9437], ["O", 0.8182, 0.448, 0.8434], ["Hf", 0.1254, 0.2624, 0.8953], ["O", 0.3248, 0.7294, 0.6857], ["O", 0.0306, 0.4445, 0.749], ["O", 0.0164, 0.6949, 0.9468]]}, "definitions": "The barrier for holes is the channel's valence edge less the insulator's, and that for electrons is the insulator's conduction edge less the channel's. By our own rule, the glass's valence edge passes over one filled level for every 20 anions, which in oxides usually puts it 0.2 to 0.7 eV under the highest, and with nitrogen can put it further. Its conduction edge passes over up to as many empty levels that are spread over fewer than ten atoms.", "run_times": ["r²SCAN and HSE06 on the channel's crystal in our DFT code (8 atoms): 40 s on 16 vCPUs (AMD EPYC).", "melt, quench and vibrations of the glass with PET-MAD, 6 runs (99 atoms): 1,401 to 1,451 s each on 4 vCPUs (AMD EPYC).", "r²SCAN relaxation of the glass in our DFT code, 6 runs (99 atoms): 182 to 562 s each on 16 vCPUs (AMD EPYC).", "levels of the glass in our DFT code, once with HSE06 and twice with dielectric-dependent PBE0, 6 runs (99 atoms): 435 to 839 s each on 16 vCPUs (AMD EPYC, Intel Xeon).", "melt and quench of the insulator on the channel with PET-MAD, 10 runs (221 atoms): 618 to 2,094 s each on 16 vCPUs (AMD EPYC, Intel Xeon).", "r²SCAN relaxation of the stack in our DFT code, 10 runs (221 atoms): 302 to 654 s each on 16 vCPUs (Intel Xeon)."]}